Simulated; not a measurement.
{"formula": "NaNbF5", "space_group": "C2/c", "property": "Bader charges", "method": {"name": "r²SCAN, with Bader's analysis of the density", "program": "our DFT code", "known_error": "In our tests on over 100 crystals, our DFT code's and VASP's mean charges of an element differed by 0.01 e in the median, and by about 0.3 e at most, in perchlorates, where our DFT code's match a calculation with all the electrons."}, "notes": ["A Bader charge is not an oxidation state: in a salt it's usually smaller, and in an alloy it also counts how the atoms share the space.", "Our own script averages the atoms' charges, and gives any maximum of the density on a bond between two like atoms of a non-metal or metalloid to those atoms.", "The remaining notes are on the crystal's structure and ground state.", "r²SCAN can choose the wrong magnetic order, or give one to a crystal that really has none."], "caution": "The crystal's structure or ground state is in some doubt; see the notes after the results.", "values": {"mean_charges_e": {"Na": 0.92, "Nb": 2.73, "F": -0.73}, "mean_basin_volumes_Å3": {"Na": 8.5, "Nb": 10.7, "F": 17.3}}, "structure": {"cell": {"a": 9.09, "b": 6.68, "c": 7.917, "beta": 114.48}, "sites": [["Na", "4e", 0, 0.4741, 0.25], ["Nb", "4a", 0, 0, 0], ["F", "4e", 0, 0.0877, 0.25], ["F", "8f", 0.0212, 0.2914, 0.9696], ["F", "8f", 0.2286, 0.0396, 0.6236]], "relaxed_in": "r²SCAN", "starting_structure": "a calculated one from the Alexandria database"}, "ground_state": {"method": "r²SCAN", "program": "our DFT code", "energy_above_hull_meV_per_atom": 54, "magnetic_order": "ferromagnetic", "kind_of_order_is_decided_in_this_method": false}, "notes_on_the_results": {"notes": ["The basins leave out 3% of the cell, where the density is under 0.001 electrons per bohr³.", "The remaining notes are on the crystal's structure and ground state.", "The crystal's relaxation moved far from the starting structure.", "The magnetic order is undecided, since the lowest states are too close to rank with confidence.", "Without a U, the gap in r²SCAN of a compound with moments on an open d shell can be several times too narrow."]}, "run_times": {"this_property": ["Our DFT code, r²SCAN single point with Bader charges (14 atoms, 192 k-points, spin-polarised): 29 s on 16 vCPUs (Intel Xeon)."]}}